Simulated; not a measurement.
{"formula": "Fe3C", "space_group": "Pnma", "property": "the elastic constants, and the bulk, shear and Young's moduli, in a hybrid", "method": {"name": "small strains in a hybrid, starting from the crystal as relaxed in PBE0", "program": "dft", "run_in": "PBE0", "in_general": "The crystal is strained slightly along each independent direction, in the hybrid that relaxed it and its own magnetic order. Each cell's atoms are relaxed on a coarse k-mesh, and r²SCAN's change of stress on a fine one corrects for that, except in a magnetic or correlated insulator, or where a strain nearly closes r²SCAN's gap. The moduli are Hill's means at 0 K. The DFT code relaxes the crystal and each strained cell's atoms, and gives the stresses. Our own scripts combine them and fit the constants."}, "caution": "Some of these results are doubtful; see the notes after them.", "structure": {"cell": {"a": 5.273, "b": 6.448, "c": 4.743}, "sites": [["Fe", "4c", 0.0403, 0.25, 0.1722], ["Fe", "8d", 0.1782, 0.0611, 0.6563], ["C", "4c", 0.3651, 0.25, 0.9452]], "relaxed_in": "PBE0", "starting_structure": "a measured one from the Crystallography Open Database"}, "values": {"bulk_modulus_in_GPa": null, "shear_modulus_in_GPa": null, "Young's_modulus_in_GPa": null}, "notes_on_the_results": {"notes": ["There are no reliable elastic constants in PBE0. A strained cell lies 1.3 meV per atom lower than it would if its stress were linear in the strain, so the stresses give no reliable elastic constants. That can happen where a strain lets an open shell's orbitals or spins settle into another state, or where the crystal is near an instability.", "A linear fit to the stresses all the same gives, in GPa, C₁₁ = 283, C₁₂ = 103, C₁₃ = 73.0, C₂₂ = 351, C₂₃ = 77.0, C₃₃ = 269, C₄₄ = −18.4, C₅₅ = 88.5, C₆₆ = 68.9 (atoms relaxed under strains of about 2%, x along a and y in the plane of a and b). By those the crystal would be mechanically unstable. These numbers may be far off, and don't count as results."]}, "run_times": {"this_calculation": ["r²SCAN relaxation in a fixed cell for the elastic constants, 7 runs (16 atoms, 1,188 k-points, spin-polarised): from 9.0 min (6 steps) to 14 min (5 steps) on 16 vCPUs, summing to 81 min.", "PBE0 relaxation in a fixed cell for the elastic constants, 7 runs (16 atoms, 24 k-points, spin-polarised): from 8.7 min (6 steps) to 19 min (8 steps) on 16 vCPUs, summing to 87 min.", "r²SCAN single point for the elastic constants, 13 runs (16 atoms, spin-polarised): from 13 s (24 k-points) to 61 s (36 k-points) on 4 vCPUs, summing to 6.4 min.", "r²SCAN single point for the elastic constants, 7 runs (16 atoms, 1,188 k-points, spin-polarised): 99 s to 4.2 min each on 16 vCPUs, summing to 20 min.", "PBE0 single point for the elastic constants, 6 runs (16 atoms, 36 k-points, spin-polarised): 2.8 to 9.1 min each on 16 vCPUs, summing to 36 min.", "Together these used 60 vCPU-hours."]}}